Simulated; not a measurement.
{"material": "amorphous Y₀.₉Ti₀.₁O₀.₉₄N₀.₄ on monolayer WSe₂", "family": "amorphous insulators on monolayer channels", "design": {"channel": "WSe2", "host": "Y", "guest": "Ti", "share": 0.1, "nitrogen": 0.3}, "what": "one cell of amorphous Y₀.₉Ti₀.₁O₀.₉₄N₀.₄", "formula": "Ti4Y39N17O41", "method": "Quenched from the melt with the learned potential PET-MAD, which also gave the vibrations, and relaxed with its cell in r²SCAN (our DFT code). The gap with vibrations is from one snapshot, so its difference from the gap at rest is noisy. A gap is at Γ. It passes over one filled level for every 20 anions, and up to as many empty ones that are spread over fewer than ten atoms. The optical permittivity is from r²SCAN in VASP.", "check_against_measurements": {"summary": "This method failed its check, against 20 barriers for holes by photoemission on MoS₂ and WS₂ of one or more layers. A change of insulator was 1.31 eV off (root mean square), where 0.5 was allowed and predicting no change gives 1.28. The values were 1.0 eV off, and the worst, one each of TiO₂ and ZnO, 2.5 eV. Three changes of channel on silica were 0.95 eV off, against 0.57. Six conduction edges by internal photoemission were from 0.4 eV too low to 1.4 eV too high. These figures are from before hydrogen was tethered to the anions in the melt. The channel's gap, which the barrier for electrons subtracts, is unchecked, as are the density, the permittivity and the bonds.", "properties": {}}, "caveats": ["By our own rule, a cell is partly crystallised if its cations' strongest Bragg peak is over half a perfect crystal's. Glassy ones have 0.15 to 0.4 of it, and some lie between.", "The hybrid's gaps of these glasses can miss those of real films by about 2 eV either way. Silica's is 9.9 eV against a measured 8.9 (Afanas'ev and Stesmans, 2000)."], "quench_ps": 13.8, "partly_crystallised": false, "density_g_cm3": 4.957, "optical_permittivity_zz": 4.758, "gap_ev": {"r2scan": 2.819, "hse06": 3.659, "dielectric_dependent_pbe0": 4.086, "dielectric_dependent_pbe0_with_vibrations": 3.951}, "cations": {"Ti": {"anions_around": 4.5, "median_bond_angstrom": 1.917}, "Y": {"anions_around": 6.026, "median_bond_angstrom": 2.321}}, "largest_force_left_ev_angstrom": 0.041, "structure_from_learned_potential": {"lattice_angstrom": [[11.518, 0.0, 0.0], [0.0, 11.518, 0.0], [0.0, 0.0, 11.518]], "sites_fractional": [["O", 0.0259, 0.2738, 0.1287], ["Y", 0.6262, 0.3945, 0.9203], ["Y", 0.0977, 0.8707, 0.2881], ["Y", 0.3116, 0.8784, 0.0657], ["O", 0.9574, 0.1226, 0.5638], ["O", 0.486, 0.5286, 0.9704], ["Y", 0.2899, 0.5941, 0.6382], ["Y", 0.9304, 0.0885, 0.1737], ["Y", 0.2815, 0.2158, 0.749], ["Y", 0.1121, 0.6324, 0.9432], ["O", 0.0041, 0.0414, 0.3432], ["N", 0.6262, 0.777, 0.8016], ["Y", 0.7916, 0.3521, 0.6484], ["Y", 0.2248, 0.9145, 0.7733], ["O", 0.3412, 0.2333, 0.1183], ["O", 0.4602, 0.7728, 0.0099], ["O", 0.9282, 0.4562, 0.5383], ["O", 0.316, 0.605, 0.4408], ["Y", 0.6634, 0.6329, 0.6555], ["N", 0.1656, 0.5102, 0.0848], ["Y", 0.6161, 0.8886, 0.9742], ["Ti", 0.7562, 0.8651, 0.737], ["O", 0.9956, 0.1022, 0.9565], ["O", 0.0938, 0.6233, 0.6044], ["N", 0.6912, 0.2184, 0.5337], ["Y", 0.6504, 0.8418, 0.4497], ["O", 0.6687, 0.4736, 0.5337], ["Y", 0.6418, 0.0655, 0.2211], ["O", 0.1734, 0.8217, 0.9427], ["Y", 0.2747, 0.5974, 0.2368], ["N", 0.7311, 0.9502, 0.595], ["O", 0.9516, 0.7123, 0.9877], ["Y", 0.3455, 0.8146, 0.4477], ["O", 0.7571, 0.0311, 0.0752], ["Y", 0.5016, 0.3668, 0.6665], ["N", 0.7186, 0.7553, 0.0576], ["N", 0.2966, 0.0519, 0.9042], ["Y", 0.9795, 0.0843, 0.7408], ["O", 0.6661, 0.6653, 0.3026], ["Y", 0.51, 0.5575, 0.4122], ["N", 0.5235, 0.1928, 0.3248], ["Y", 0.9905, 0.3361, 0.9347], ["Y", 0.7868, 0.5484, 0.3982], ["O", 0.9962, 0.5075, 0.8544], ["Y", 0.3172, 0.4309, 0.943], ["O", 0.1763, 0.297, 0.8933], ["Ti", 0.0711, 0.4217, 0.1934], ["O", 0.7864, 0.7003, 0.5163], ["O", 0.6769, 0.258, 0.7739], ["Ti", 0.6123, 0.3019, 0.4181], ["O", 0.7942, 0.1901, 0.2695], ["N", 0.1679, 0.4451, 0.3196], ["Y", 0.6206, 0.0952, 0.6814], ["N", 0.8223, 0.977, 0.8322], ["O", 0.4788, 0.5538, 0.692], ["N", 0.4635, 0.9726, 0.4228], ["O", 0.5912, 0.0561, 0.8715], ["N", 0.2399, 0.3895, 0.6361], ["N", 0.7495, 0.939, 0.3171], ["Y", 0.0492, 0.556, 0.4197], ["N", 0.2788, 0.7936, 0.2502], ["N", 0.469, 0.368, 0.4689], ["O", 0.7132, 0.5068, 0.0522], ["O", 0.8156, 0.3071, 0.9885], ["O", 0.5183, 0.7179, 0.5076], ["Y", 0.4843, 0.3373, 0.197], ["Y", 0.4579, 0.1475, 0.9663], ["Y", 0.0559, 0.4416, 0.685], ["Y", 0.5834, 0.632, 0.1179], ["N", 0.4353, 0.3089, 0.8465], ["Y", 0.4471, 0.6835, 0.8409], ["Y", 0.9698, 0.8915, 0.9479], ["O", 0.948, 0.2849, 0.7524], ["Y", 0.7947, 0.3643, 0.1703], ["O", 0.3311, 0.776, 0.6976], ["Y", 0.1768, 0.148, 0.022], ["O", 0.4475, 0.527, 0.2285], ["O", 0.8504, 0.73, 0.7373], ["Y", 0.1258, 0.0709, 0.4911], ["Y", 0.8224, 0.7919, 0.2129], ["O", 0.4786, 0.0037, 0.1162], ["Y", 0.3509, 0.0779, 0.249], ["N", 0.9304, 0.4829, 0.2604], ["O", 0.0373, 0.8907, 0.7377], ["O", 0.1668, 0.0806, 0.6808], ["O", 0.6574, 0.414, 0.3011], ["O", 0.7213, 0.4972, 0.78], ["O", 0.2687, 0.5796, 0.8376], ["Y", 0.9715, 0.7705, 0.5926], ["O", 0.5968, 0.2603, 0.0696], ["O", 0.1652, 0.8869, 0.4765], ["O", 0.9685, 0.9014, 0.1427], ["Y", 0.8, 0.6358, 0.9175], ["Y", 0.2781, 0.3533, 0.4506], ["Ti", 0.4404, 0.1253, 0.4703], ["N", 0.2878, 0.1588, 0.4218], ["O", 0.4455, 0.16, 0.6341], ["Y", 0.76, 0.1374, 0.926], ["O", 0.1947, 0.0178, 0.1619], ["O", 0.9861, 0.7282, 0.3668], ["Y", 0.8222, 0.0807, 0.4446]]}, "structure_after_r2scan": {"lattice_angstrom": [[11.671, 0.089, -0.086], [0.089, 11.36, 0.178], [-0.086, 0.178, 11.507]], "sites_fractional": [["O", 0.0213, 0.289, 0.1308], ["Y", 0.625, 0.3939, 0.922], ["Y", 0.1066, 0.8794, 0.2931], ["Y", 0.3088, 0.8826, 0.0534], ["O", 0.9573, 0.1177, 0.559], ["O", 0.4849, 0.5224, 0.9755], ["Y", 0.283, 0.5822, 0.6452], ["Y", 0.935, 0.0941, 0.1672], ["Y", 0.2789, 0.2233, 0.7462], ["Y", 0.1076, 0.6325, 0.9359], ["O", 0.0083, 0.0469, 0.3392], ["N", 0.6291, 0.7721, 0.8084], ["Y", 0.7873, 0.3507, 0.6484], ["Y", 0.2227, 0.9136, 0.7666], ["O", 0.3411, 0.261, 0.0893], ["O", 0.4561, 0.7698, 0.0065], ["O", 0.92, 0.4536, 0.5399], ["O", 0.3205, 0.6003, 0.4492], ["Y", 0.6642, 0.6358, 0.6544], ["N", 0.1665, 0.5269, 0.0901], ["Y", 0.6098, 0.8827, 0.976], ["Ti", 0.7571, 0.8647, 0.7414], ["O", 0.0034, 0.108, 0.9621], ["O", 0.0872, 0.6218, 0.6093], ["N", 0.6953, 0.214, 0.5328], ["Y", 0.6499, 0.84, 0.4442], ["O", 0.6645, 0.4744, 0.5382], ["Y", 0.6504, 0.0725, 0.2072], ["O", 0.1705, 0.8222, 0.9391], ["Y", 0.2754, 0.6083, 0.2433], ["N", 0.7297, 0.9398, 0.5948], ["O", 0.9485, 0.7163, 0.9832], ["Y", 0.3512, 0.8106, 0.4789], ["O", 0.7685, 0.0284, 0.0707], ["Y", 0.5097, 0.3609, 0.6672], ["N", 0.7162, 0.7521, 0.0654], ["N", 0.2967, 0.047, 0.9101], ["Y", 0.9823, 0.084, 0.7357], ["O", 0.6522, 0.6618, 0.3089], ["Y", 0.5094, 0.5561, 0.4167], ["N", 0.5301, 0.1828, 0.3233], ["Y", 0.9848, 0.3277, 0.9351], ["Y", 0.7809, 0.5434, 0.3995], ["O", 0.9914, 0.5043, 0.8567], ["Y", 0.3173, 0.4234, 0.9531], ["O", 0.1713, 0.3034, 0.8863], ["Ti", 0.0687, 0.4381, 0.1927], ["O", 0.7903, 0.6965, 0.5096], ["O", 0.6671, 0.2582, 0.7695], ["Ti", 0.612, 0.2936, 0.4138], ["O", 0.7991, 0.1909, 0.2645], ["N", 0.1625, 0.4572, 0.322], ["Y", 0.6183, 0.0883, 0.6744], ["N", 0.8304, 0.98, 0.8264], ["O", 0.4761, 0.5491, 0.6936], ["N", 0.4617, 0.9714, 0.4432], ["O", 0.5922, 0.0524, 0.8671], ["N", 0.2245, 0.3863, 0.6256], ["N", 0.7512, 0.9392, 0.3144], ["Y", 0.0407, 0.5581, 0.4237], ["N", 0.296, 0.8098, 0.2608], ["N", 0.4704, 0.358, 0.4676], ["O", 0.71, 0.5051, 0.0525], ["O", 0.8107, 0.3025, 0.9897], ["O", 0.5262, 0.7144, 0.517], ["Y", 0.4783, 0.3315, 0.1956], ["Y", 0.4586, 0.1472, 0.962], ["Y", 0.0472, 0.4391, 0.6879], ["Y", 0.5821, 0.6275, 0.124], ["N", 0.43, 0.3095, 0.8422], ["Y", 0.4477, 0.675, 0.8406], ["Y", 0.9777, 0.8965, 0.9498], ["O", 0.9389, 0.2799, 0.7531], ["Y", 0.7991, 0.3684, 0.1696], ["O", 0.3281, 0.7756, 0.6847], ["Y", 0.1866, 0.1544, 0.0262], ["O", 0.4407, 0.5238, 0.233], ["O", 0.8471, 0.7281, 0.7337], ["Y", 0.1279, 0.0827, 0.4869], ["Y", 0.8301, 0.7959, 0.2107], ["O", 0.4838, 0.0008, 0.1154], ["Y", 0.3658, 0.0233, 0.2673], ["N", 0.9268, 0.4973, 0.2595], ["O", 0.0397, 0.8885, 0.7339], ["O", 0.168, 0.0849, 0.6794], ["O", 0.6592, 0.4093, 0.3001], ["O", 0.7203, 0.4966, 0.7835], ["O", 0.2681, 0.5795, 0.8395], ["Y", 0.9652, 0.7724, 0.5903], ["O", 0.5933, 0.2519, 0.07], ["O", 0.1764, 0.9015, 0.4781], ["O", 0.9759, 0.9023, 0.1447], ["Y", 0.7956, 0.6383, 0.921], ["Y", 0.279, 0.3601, 0.446], ["Ti", 0.4358, 0.133, 0.4706], ["N", 0.2908, 0.1628, 0.4089], ["O", 0.4435, 0.1626, 0.6336], ["Y", 0.7586, 0.1348, 0.9173], ["O", 0.2047, 0.0198, 0.1635], ["O", 0.9974, 0.7408, 0.3764], ["Y", 0.8237, 0.08, 0.4381]]}, "run_times": ["r²SCAN and HSE06 on the channel in our DFT code, 2 runs (3 to 12 atoms): 24 to 45 s each on 16 vCPUs (AMD EPYC, Intel Xeon).", "melt, quench and vibrations of the glass with PET-MAD, 6 runs (101 atoms): 1,977 to 2,449 s each on 4 vCPUs (AMD EPYC).", "r²SCAN relaxation of the glass in our DFT code, 6 runs (101 atoms): 224 to 475 s each on 16 vCPUs (AMD EPYC, Intel Xeon).", "levels of the glass in our DFT code, once with HSE06 and twice with dielectric-dependent PBE0, 6 runs (101 atoms): 258 to 420 s each on 16 vCPUs (AMD EPYC).", "melt and quench of the film with PET-MAD, 16 runs (129 atoms): 1,129 to 3,115 s each on 4 vCPUs (AMD EPYC, Intel Xeon).", "relaxation of the sheet on the film with PET-MAD and D3, 16 runs (165 atoms): 224 to 1,116 s each on 4 vCPUs (AMD EPYC, Intel Xeon).", "r²SCAN+rVV10 relaxation of the stack in our DFT code, 16 runs (165 atoms): 97 to 572 s each on 16 vCPUs (AMD EPYC, Intel Xeon)."]}